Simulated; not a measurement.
{"formula": "Eu(OH)Br", "space_group": "C2/m", "property": "orbital make-up of the electronic states", "method": {"name": "r²SCAN, with Löwdin's projections of the states", "program": "our DFT code", "known_error": "In our tests on 61 crystals, our DFT code and VASP agreed within 0.05 eV on a centre and 1 point on a share nine times in ten, but another choice of orbitals often changes a share by 10 to 60% of itself, and typically moves a centre by 0.1 eV, or by 0.3 for an early metal's d and 0.7 for a metal's p."}, "notes": ["Our DFT code projects the states on free atoms' orbitals, made orthogonal by Löwdin's method, and our own script averages over energy, so counts and shares are approximate.", "A shell's centre is the mean energy of the middle 80% of its filled states, over all its element's atoms, and its marks are the means around their 10% and 90% points. Its count includes its share of the bonds, so a formally empty shell has one too.", "What a shell has below the lowest energy that is counted, as in the 2s bands of N, O and F, is left out, so its count can be short.", "Energies are from the valence-band top, and states are counted down to −12 eV. A shell may have gaps between its marks, so its centre is a mean and needn't be a level. Weight in a distant band can pull a mark far out, and the centre too.", "The shares of the highest filled and the lowest empty state are means over any states that are degenerate with them. Those within 0.3 eV can differ, since a flatter band nearby can outweigh that state.", "The d shell of Eu is wide enough to take in part of the neighbours' states, so its weight in the filled states can be too high.", "These states are calculated without spin–orbit coupling, which would split Br 4p and Eu 4f.", "The remaining notes are on the crystal's structure and ground state.", "r²SCAN can make the volume of a compound of divalent Eu 5% too small.", "r²SCAN puts europium's filled 4f states too high, so the real gap may be much wider than r²SCAN's.", "r²SCAN can choose the wrong magnetic order, or give one to a crystal that really has none."], "caution": "Some of these results are doubtful; see the notes after them.", "structure": {"cell": {"a": 11.011, "b": 4.235, "c": 7.213, "beta": 107.3}, "sites": [["Eu", "4i", 0.198, 0, 0.2692], ["O", "4i", 0.3509, 0, 0.5967], ["H", "4i", 0.4413, 0, 0.6154], ["Br", "4i", 0.1062, 0, 0.8151]], "relaxed_in": "r²SCAN", "starting_structure": "a calculated one, made by putting other elements into a structure from the Materials Project or the Crystallography Open Database and relaxing it with the learned potential PET-OMat"}, "values": {"filled_shells": {"Eu 5d": {"electrons_per_atom": 0.9, "centre_eV": -5.79, "lower_mark_eV": -8.3, "upper_mark_eV": -4.0}, "Eu 4f": {"electrons_per_atom": 7.0, "centre_eV": -0.14, "lower_mark_eV": -0.2, "upper_mark_eV": 0.0}, "O 2p": {"electrons_per_atom": 4.9, "centre_eV": -6.3, "lower_mark_eV": -9.1, "upper_mark_eV": -4.9}, "H 1s": {"electrons_per_atom": 0.3, "centre_eV": -9.05, "lower_mark_eV": -9.3, "upper_mark_eV": -8.4}, "Br 4p": {"electrons_per_atom": 5.4, "centre_eV": -5.38, "lower_mark_eV": -6.2, "upper_mark_eV": -4.8}}, "shares_within_0.3_eV_of_the_valence_band_top_percent": {"Eu 4f": 99, "Eu 5d": 1}, "shares_within_0.3_eV_of_the_conduction_band_bottom_percent": {"Eu 4f": 6, "H 1s": 6, "O 2p": 2, "Br 4p": 2, "Eu 5d": 2, "the rest": 84}, "shares_of_the_highest_filled_state_percent": {"Eu 4f": 97, "O 2p": 1, "Eu 5d": 1, "Br 4p": 1}, "shares_of_the_lowest_empty_state_percent": {"Eu 4f": 9, "H 1s": 5, "Eu 5d": 1, "O 2p": 1, "the rest": 84}, "other_spins_edge_below_the_valence_band_top_eV": 4.47, "other_spins_edge_above_the_conduction_band_bottom_eV": 0.28, "top_and_bottom_have_opposite_spins": false}, "ground_state": {"method": "r²SCAN", "program": "our DFT code", "energy_above_hull_meV_per_atom": 0, "magnetic_order": "ferromagnetic"}, "notes_on_the_results": {"notes": ["The rest of the states lies in shells that aren't named, such as most elements' outer s, or in no orbital, as between the atoms. At the conduction-band bottom it is so large that the named shells are a poor description. Most metals' empty p shells aren't projected on, so their neighbours' counts and shares take in part of that weight.", "The remaining notes are on the crystal's structure and ground state.", "Going by its formulas, the lowest mixture of competing phases holds more trivalent Eu than the crystal does. r²SCAN binds that ion too weakly, and so puts the crystal too low against that mixture."]}, "run_times": {"this_property": ["Our DFT code, r²SCAN single point with density of states (8 atoms, 320 k-points, 1,568-point k-mesh for the density of states, spin-polarised): 68 s on 16 vCPUs (Intel Xeon)."]}}